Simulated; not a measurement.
{"fragment": "CHCCHCO", "formula": "C4H2O", "face": "Rh(111)", "about": "Part of a network of reactions for the thermal atomic layer deposition of Rh on itself. The slab was cut from the crystal at rev-vdW-DF2's lattice (a = 3.811 Å), and is 6.6 Å thick, with its lowest 50% of atoms held. In rev-vdW-DF2's tests of this slab with Cl, CO and an adatom, a finer k-mesh than the energies' moved an energy of adsorption by up to 0.01 eV (0.6%), a wider cell (where the site was the same) by 0.04 eV (2.1%), and more held layers by 0.06 eV (3.0%), where the percentages are of those energies' mean size. The clean slab has no moment in rev-vdW-DF2, but r²SCAN+rVV10 has a magnetic state that is 3 meV an atom lower, which isn't used.", "method": "Plane-wave PAW DFT. rev-vdW-DF2 made the structures and vibrations, from starts that learned potentials proposed, and r²SCAN+rVV10, optB88-vdW and RPBE are single points on those structures. optB88-vdW is close kin to rev-vdW-DF2, so their agreement shows little, and RPBE has no dispersion, so it binds large fragments too weakly. A star marks what is adsorbed. Each fragment is alone in its cell on a clean face, where a film that grows is crowded and rough. Energies are electronic, with no zero-point energy unless they say so. The slab is Rh64, with its lowest 32 atoms held, in a cell of 1.01 nm² by 22.5 Å, with a dipole correction. Its k-mesh is 2×2 shifted for structures and 3×3 shifted for energies, which are extrapolated from a Gaussian smearing of 0.2 eV. Each energy had a search for lower electronic states. rev-vdW-DF2's also tested for a magnet, and the other methods have spin only where it found one. Free molecules and solids were relaxed in rev-vdW-DF2 too, in cells and meshes of their own, and each method has one cutoff for them and the slab. Atoms count as bonded within 1.22 times the sum of their covalent radii plus 0.1 Å, and hollows of different stacking aren't told apart. Wavenumbers are with the slab held still, so by the reduced mass the stretch of a bond to one of its atoms is too low, by up to about half where that atom is much the lighter.", "search": "The learned potential PET-MAD relaxed 112 starts, which were made by docking it at random sites. It then tried 96 changes to the lowest. Another learned potential relaxed 144 more starts. DFT relaxed 5 of the proposed structures.", "known_errors": ["Against 9 binding energies of H, O and small molecules on Ru, Rh and Ir, derived from measurements, the mean absolute error was 0.33 eV (29% of the mean size) in rev-vdW-DF2, 0.49 (43%) in r²SCAN+rVV10, 0.33 (29%) in optB88-vdW and 0.29 (25%) in RPBE. In rev-vdW-DF2, all of them were too strong. RPBE's error is mostly that of NH₃ and two alkanes, which it binds too weakly or not at all. In rev-vdW-DF2, 7 differences between them of over 0.2 eV (0.61 on average) were 25% off, and 100% had the right sign. So rev-vdW-DF2 missed our pass mark (0.2 eV and 25%, with differences under 50% off and 85% right in sign). Trends between faces are barely tested. No measured case had a halogen, a precursor or a large ligand, or was on Mo or a compound.", "A random 75 early fragments were searched again, about three times as hard and from another seed. In rev-vdW-DF2 that found a state over 0.1 eV lower (3% of a mean formation energy) in 6 of them, by at most 0.8 eV. The larger ones among them had had about 50 to 65 starts on PET-MAD, where later ones have 112."], "first_starts_that_became_something_else_on_PET-MAD": {"cyclo[C(O)CHCCH]*": 1}, "adsorption_energy_eV": {"reaction": "CHCCHCO(g) → CHCCHCO*", "rev-vdW-DF2": -4.12, "r²SCAN+rVV10": -4.63, "optB88-vdW": -3.9, "RPBE": -2.6, "range": "2.03 eV, 53% of their mean size (0.73 eV without RPBE)", "signs": "agree"}, "formation_energy_eV": {"reaction": "4 CH4(g) + H2O(g) → CHCCHCO* + 8 H2(g)", "rev-vdW-DF2": 4.46, "r²SCAN+rVV10": 4.87, "optB88-vdW": 4.53, "RPBE": 6.21, "range": "1.75 eV, 35% of their mean size (0.41 eV without RPBE)", "signs": "agree"}, "desorption": {"about": "Whole, by detailed balance with an ideal gas, assuming that every collision sticks with no barrier, on 15 sites a nm². It may react sooner. The adsorbate's atoms vibrate harmonically on a rigid slab, with imaginary modes and those under 50 cm⁻¹ raised to that, which understates the entropy of what is loosely bound.", "°C": [200, 300, 400], "rev-vdW-DF2_zero_point_change_on_adsorbing_eV": 0.04, "free_energy_of_adsorption_at_10_Pa_eV": {"rev-vdW-DF2": [-2.6, -2.28, -1.96], "r²SCAN+rVV10": [-3.1, -2.78, -2.46], "optB88-vdW": [-2.37, -2.05, -1.73], "RPBE": [-1.08, -0.76, -0.44]}, "log10_rate_constant_per_s": {"rev-vdW-DF2": [-23.7, -16.1, -10.7], "r²SCAN+rVV10": [-29.0, -20.5, -14.5], "optB88-vdW": [-21.3, -14.1, -9.1], "RPBE": [-7.5, -2.7, 0.6], "range": [21.5, 17.8, 15.1], "range_without_RPBE": [7.7, 6.4, 5.4]}}, "in_rev-vdW-DF2": {"bonded": "C to 2 Rh (×2); C to 3 Rh; C to 1 Rh; O to 1 Rh", "bonds_to_the_slab_Å": {"C1–Rh(s)": [2.09, 2.09], "C3–Rh(s)": [1.97, 2.3, 2.54], "C4–Rh(s)": [2.23], "C6–Rh(s)": [2.06, 2.15], "O7–Rh(s)": [2.15]}, "own_bonds_Å": {"C1–H2": 1.1, "C1–C3": 1.41, "C3–C4": 1.44, "C4–H5": 1.1, "C4–C6": 1.46, "C6–O7": 1.29}, "bader_charge_e": -0.7, "bader_charges_e": {"C1": -0.2, "H2": 0.09, "C3": -0.19, "C4": -0.04, "H5": 0.08, "C6": 0.57, "O7": -1.0}, "work_function_eV": {"clean": 5.43, "with_it": 5.12}, "d_band_centre_of_the_bonded_atoms_when_clean_eV": -1.77, "largest_move_of_a_slab_atom_Å": 0.2, "wavenumbers_cm-1": "144 182 255 298 307 383 403 467 471 521 602 697 807 956 1025 1048 1195 1326 1365 3002 3014", "poses_and_their_eV_above_it_on_the_structures_mesh": [["C to 2 Rh (×2); C to 3 Rh; C to 1 Rh; O to 1 Rh", 0.0], ["C to 3 Rh (×2); C to 2 Rh; C to 1 Rh; O to 1 Rh", 0.08], ["C to 2 Rh (×2); C to 1 Rh (×2)", 0.14]], "structure_Å": "C1 0.00 0.00 1.68; H2 -0.44 -0.39 2.61; C3 0.71 1.20 1.55; C4 0.76 2.53 2.12; H5 0.10 2.82 2.94; C6 1.72 3.51 1.63; O7 1.80 4.71 2.08; Rh(s) -1.02 0.86 0.08; Rh(s) 0.37 -1.43 0.20; Rh(s) 1.83 0.81 -0.02; Rh(s) 0.30 3.21 0.05; Rh(s) 3.07 3.18 0.11; Rh(s) 1.73 5.55 0.10"}, "run_times": ["a search for a fragment's poses with the learned potential PET-MAD (71 atoms): 448 s on 16 vCPUs (AMD EPYC).", "relaxations with a learned potential, and not DFT (71 atoms): 22 s on one shared H100.", "rev-vdW-DF2 relaxation of a slab, 6 runs (64 to 71 atoms): 27 to 302 s each on 16 vCPUs (AMD EPYC, Intel Xeon).", "rev-vdW-DF2 single point on a slab, with a search for lower electronic states, 4 runs (64 to 71 atoms): 21 to 368 s each on 16 vCPUs (AMD EPYC).", "r²SCAN+rVV10 single point on a slab, with a search for lower electronic states, 2 runs (64 to 71 atoms): 103 to 337 s each on 16 vCPUs (AMD EPYC, Intel Xeon).", "optB88-vdW single point on a slab, with a search for lower electronic states, 2 runs (64 to 71 atoms): 43 to 221 s each on 16 vCPUs (AMD EPYC, Intel Xeon).", "RPBE single point on a slab, with a search for lower electronic states, 2 runs (64 to 71 atoms): 26 to 133 s each on 16 vCPUs (AMD EPYC, Intel Xeon).", "rev-vdW-DF2 force constants of an adsorbate by finite differences in the DFT code, 2 runs (71 atoms): 724 to 906 s each on 16 vCPUs (Intel Xeon)."]}